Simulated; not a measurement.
{"formula": "YAuTe2", "space_group": "Cm", "property": "electronic permittivity and Born charges", "method": {"name": "HSE06 perturbation theory, with the ions held, on the structure from r²SCAN+rVV10", "program": "dft", "known_error": "In our tests of HSE06 on 19 crystals without moments, the electronic permittivity was typically 2% from the measured one, and at worst 35% too low."}, "notes": ["The structure's stability wasn't tested in HSE06.", "The values leave out spin–orbit coupling.", "The remaining notes are on the crystal's structure and ground state.", "Without spin–orbit coupling, a narrow gap in r²SCAN+rVV10 of a compound of Sb, Te, Hg or Tl can be too wide as well as too narrow.", "With spin–orbit coupling a gap in r²SCAN+rVV10 is usually too narrow, so it needn't be nearer the real one than the gap without."], "caution": "Some of these results are doubtful; see the notes after them.", "values": {"electronic_permittivity": null, "refractive_index": null, "principal_refractive_indices": null, "birefringence": null, "reflectance_below_the_gap": null, "electronic_polarisability_Å3_per_formula_unit": null, "electronic_permittivity_tensor": null, "born_charges_e": null}, "structure": {"cell": {"a": 14.331, "b": 8.097, "c": 4.15, "beta": 105.75}, "sites": [["Y", "2a", 0, 0, 0], ["Y", "2a", 0.4165, 0, 0.9648], ["Au", "4b", 0.0662, 0.2734, 0.4915], ["Te", "2a", 0.1758, 0, 0.7424], ["Te", "2a", 0.6353, 0, 0.1261], ["Te", "4b", 0.3732, 0.2702, 0.4264]], "relaxed_in": "r²SCAN+rVV10", "starting_structure": "a calculated one from the Alexandria database"}, "ground_state": {"method": "r²SCAN+rVV10", "program": "dft", "energy_above_hull_meV_per_atom": 58, "magnetic_order": "none"}, "notes_on_the_results": {"notes": ["Those differ slightly, which adds to the error of any difference between the runs, and can by itself fail a check.", "The numbers that follow are only as calculated, and are too unsure to count as results. The response to a field didn't converge with the k-points of our usual mesh, and no finer one was run.", "Electronic permittivity ε∞, with the ions held: 11.11 along b, and from 9.04 to 9.94 in the plane of a and c, with a mean of 10.03. Well below the gap and above the vibrations, the mean gives a refractive index of 3.167, and the birefringence is 0.327.", "Born charges in e, as means over directions: Y1 +3.88 (principal values +2.08, +4.71 and +4.85), Y2 +3.10 (principal values +2.77, +2.89 and +3.63), Au +0.47 (principal values −0.21, +0.67 and +0.94), Te1 −1.96 (principal values −2.70, −1.89 and −1.30), Te2 −1.75 (principal values −2.11, −1.85 and −1.30), Te3 −2.10 (principal values −3.14, −2.38 and −0.78).", "Where the gap without exact exchange is narrow or closed, as it is here, HSE06's electronic permittivity can be far off.", "The remaining notes are on the crystal's structure and ground state.", "Another structure of this formula, one from Alexandria in space group Cm too but with its atoms arranged differently, lies 15 meV per atom below the crystal."]}, "run_times": {"this_property": ["HSE06 single point (8 atoms, 40 k-points): 28 s on 16 vCPUs (Intel Xeon).", "HSE06 DFPT permittivity and Born charges with their ground state (8 atoms, 40 k-points): 10 min on 32 vCPUs (Intel Xeon).", "r²SCAN DFPT permittivity and Born charges with their ground state (8 atoms, 40 k-points): 62 s on 16 vCPUs (Intel Xeon).", "r²SCAN DFPT permittivity and Born charges with their ground state (8 atoms, 192 k-points, 686-point k-mesh for the density and further k-points of its own for the field's response): 4.0 min on 16 vCPUs (Intel Xeon).", "Together these used 6.9 vCPU-hours."]}}